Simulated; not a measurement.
{"formula": "Cs(NH3)NH2", "space_group": "Pnma", "property": "large polarons", "method": {"name": "r²SCAN, by Fröhlich's model and Feynman's solution of it, from the band masses, the Born charges and the vibrations at Γ", "program": "dft", "known_error": "In our tests on six simple semiconductors and halides, the electrons' coupling lay within 20% of the value that follows from measurements in five (listed by Devreese, arXiv:cond-mat/0004497) and was half of it in CuCl (whose measured phonon we took from memory), and holes, edges of d or f bands and compounds of Pb, Bi or Po weren't tested."}, "notes": ["Masses are in electron masses, at the polar phonons' energy from each band edge, and α is the Fröhlich coupling. The model leaves out short-range forces, which can trap a carrier whatever its α.", "Here k is in the reciprocal vectors of the cell that is given.", "The remaining notes are on the crystal's structure and ground state.", "The gap in r²SCAN is typically 20 to 30% too narrow, by our tests."], "caution": "The crystal's structure or ground state is in some doubt; see the notes after the results.", "values": {"electron_frohlich_coupling": 3.04, "electron_polaron_binding_meV": 109, "electron_polaron_mass_m_e": 0.8, "hole_frohlich_coupling": null, "hole_polaron_binding_meV": null, "hole_polaron_mass_m_e": null, "mean_longitudinal_polar_phonon_meV": 35}, "structure": {"cell": {"a": 7.167, "b": 5.336, "c": 9.915}, "sites": [["Cs", "4c", 0.2205, 0.25, 0.071], ["N", "4c", 0.1426, 0.25, 0.376], ["N", "4c", 0.4945, 0.25, 0.7398], ["H", "4c", 0.1252, 0.25, 0.4784], ["H", "4c", 0.1362, 0.25, 0.756], ["H", "4c", 0.2849, 0.25, 0.3667], ["H", "8d", 0.0488, 0.5933, 0.2928]], "relaxed_in": "r²SCAN", "starting_structure": "a calculated one from the Materials Project"}, "ground_state": {"method": "r²SCAN", "program": "dft", "energy_above_hull_meV_per_atom": 0, "magnetic_order": "none"}, "notes_on_the_results": {"notes": ["ε∞ is 2.70 and ε₀ is 7.10, and 1/ε∞ − 1/ε₀, as a mean over directions, is 0.226. The longitudinal polar modes that screen most lie between 16 and 69 meV. One mean stands for them only roughly.", "Electrons, at Γ: the conductivity mass is 0.42, and α uses ⟨√m⟩² = 0.42. Summed over the polar modes, α is 3.04, and with a mean phonon of 34 meV the length √(ħ/2mω) is 16.3 Å. The polaron is bound by 109 meV, and its mass is 0.80.", "Holes, at a point near k = (0.3, 0, 0): the conductivity mass is 7.3, and α uses ⟨√m⟩² = 8.7. Summed over the polar modes, α is 13.87, and with a mean phonon of 34 meV the length √(ħ/2mω) is 3.6 Å. The polaron is bound by 787 meV, and its mass is 4300. By direction and band, the masses run from about 3.7 to 22 or more, so one mass stands for them only roughly. The polaron's binding and mass are unsure, since so strongly coupled a carrier may well trap itself and hop, which a large polaron's model doesn't describe. The conductivity mass and the polaron's mass are unsure, since they depend on how the band is interpolated and averaged between the calculated directions. None of these numbers for the holes counts as a value, since in r²SCAN another valley at a point near k = (0, 0.29, 0), or a flat stretch of the band, lies within 0.05 eV of their edge, and the model leaves that out.", "Each band within 0.12 eV of an edge is calculated out to 0.4 Å⁻¹ from it, and interpolated smoothly between the calculated directions. The conductivity mass is from the carriers' mean squared speed in those bands, by Boltzmann's weights. Their kT is set to two fifths of the phonons' energy, so that a parabolic band's current would be carried at that energy.", "For the coupling and the range of masses, a band is taken as a parabola in each direction, which understates α and the polaron's mass where it flattens further out. Where it doesn't reach the phonons' energy, the parabola is fitted where it comes nearest to that, and is rough. In the coupling, a split-off band counts by its Boltzmann factor at 300 K, or is left out if it's over 0.04 eV away and flat in some direction. A polaron's mass is the conductivity mass times the factor that Feynman's whole solution gives for the ellipsoid that best fits its band.", "The remaining notes are on the crystal's structure and ground state.", "Learned potentials relaxed some other structures of this formula and put them higher, and DFT didn't calculate them, so one may still be lower."]}, "run_times": {"this_property": ["r²SCAN DFPT Γ-point phonons, permittivity and Born charges with their ground state (32 atoms, 36 k-points, further k-points of its own for the field's response): 45 s on 16 vCPUs (AMD EPYC).", "r²SCAN single point with band energies, 2 runs (32 atoms, 36 k-points): 6 s (bands at 56 k-points) and 11 s (bands at 98 k-points) on 16 vCPUs (AMD EPYC).", "r²SCAN single point with band energies, 2 runs (32 atoms, 36 k-points, bands at 7 k-points): 13 s each on 4 vCPUs (AMD EPYC).", "Together these used 18 vCPU-minutes."]}}